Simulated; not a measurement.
{"formula": "CsTeF6", "space_group": "R-3m", "property": "magnetic ground state among collinear orders", "method": {"name": "r²SCAN", "program": "dft", "known_error": "On insulators without a U in our tests, it told rightly whether a magnet has a net moment or is an antiferromagnet in 124 of 135, missed measured ordered moments by 0.4 μB on average, and gave an order to 9 of 22 that really have none. Its competing phases and elements may have used any of our builds. Put on one zero, their energies agreed within 0.13 meV per atom in nine of ten, but about one magnetic run in fifty ended in another state."}, "notes": ["The moments are spins alone, and a site's is that within a sphere whose radius is about 0.4 of its atom's shortest bond.", "The values leave out spin–orbit coupling."], "caution": "Some of these results are doubtful; see the notes after them.", "values": {"magnetic_order": "antiferromagnetic", "kind_of_order_is_decided_in_this_method": true, "net_moment_μB_per_formula_unit": 0.0, "site_moments_μB": {"Te": [0.15, -0.15], "F": [0.11, -0.11]}, "list_of_orders": [{"order": "the ground state's order (spins opposed in all of the F–F pairs at 3.14 Å)", "energy_meV_per_magnetic_atom": -0.6}, {"order": "spins opposed in half of the F–F pairs at 3.14 Å", "energy_meV_per_magnetic_atom": -0.6}, {"order": "spins opposed in 2/3 of the F–F pairs at 3.14 Å", "energy_meV_per_magnetic_atom": -0.6}, {"order": "spins opposed in 1/3 of the F–F pairs at 3.14 Å", "energy_meV_per_magnetic_atom": -0.5}, {"order": "parallel spins", "energy_meV_per_magnetic_atom": 0}]}, "structure": {"cell": {"a": 8.132, "c": 8.183}, "sites": [["Cs", "3a", 0, 0, 0], ["Te", "3b", 0, 0, 0.5], ["F", "18h", 0.1121, 0.8879, 0.6419]], "relaxed_in": "r²SCAN", "starting_structure": "a calculated one from the Alexandria database"}, "ground_state": {"method": "r²SCAN", "program": "dft", "energy_above_hull_meV_per_atom": 70}, "notes_on_the_results": {"notes": ["By their coarse meshes of k-points, the list's energies can be several meV off.", "Spins are parallel out to 2.81 Å, and opposed in all of the F–F pairs at 3.14 Å and in none at 3.49 Å. Each spin is spread over several atoms or lies between them. The spin density's absolute value adds up to 1.09 μB per formula unit, and the moments within atomic spheres, without their signs, to 0.83. The state that counts as parallel spins has a net moment of 1.00 μB per formula unit.", "This is the lowest state found from eight collinear starts. The list's distances and energies, per Te or F atom, are from rougher runs with fewer k-points, on the structure relaxed from parallel spins. With the full k-points, and relaxed only where that promised a gain, this state lies 0.6 meV per Te or F atom below parallel spins. Relaxing this order promised next to no gain, so its structure is the one to which the parallel start relaxed. The list leaves out the starts that lost their opposed spins, or that were compared only on other k-points.", "Where a spin is spread over several atoms, as here, the gap in r²SCAN was typically about half of HSE06's in our tests.", "By the formula's charges, its Te has a partly filled s shell, so in the real crystal those ions may split into two valences, and have no moments. In our tests the lowest forms of BaBiO₃, SrBiO₃ and BiO₂ had two Bi sites and no moments."]}}